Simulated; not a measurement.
{"reaction": "[Pb(H₂O)₆]²⁺ + C₆H₅O₇³⁻ ⇌ [Pb(C₆H₅O₇)(H₂O)₂]⁻ + 4 H₂O", "what": "Binding of C₆H₅O₇³⁻, to give Pb(II) with 1 × citrate, at a net charge of −1", "ligand": {"name": "citrate", "as_a_neutral_molecule": "C₆H₈O₇", "SMILES_without_its_movable_protons,_and_with_its_donors_numbered": "[O-:1]C(CC([O-:4])=[O:5])(CC([O-:6])=[O:7])C([O-:2])=[O:3]"}, "about": "An equilibrium in water at 25 °C and infinite dilution, of the sort that decides what wet etches, cleans and polishes dissolve and keep in solution. A complex here has one central atom, and is given in its lowest form found, with whatever number of bound waters that has. Ions and ligands are crossed to fill series, so many of these species would really precipitate, polymerise or react further, or form too slowly to be seen, and none of that is considered.", "series": ["Binding of C₆H₅O₇³⁻, to give M(II) with 1 × citrate, at a net charge of −1", "Binding of L, with a charge of −3, to give Pb(II) with 1 × L, at a net charge of −1", "Binding of C₆H₅O₇³⁻, to give Pb(II) with n × citrate, at a net charge of +2 − 3n"], "method": {"solvent": "There are two models of the water, both inside a continuum. The fuller one gives each solute 12 explicit outer waters, beyond any that are bound to its centre. The other has no outer waters. The continuum has no hydrogen bonds, and hydrates small or highly charged ions too weakly, so without outer waters a reaction that neutralises charge is often too favourable by many powers of ten.", "structures": "The learned potential OrbMol-v2, with a cheap continuum and corrections from DFT, searched the number of bound waters, the donors, the protons' places, the shape and the conformation. The lowest forms were then relaxed in B3LYP-D4 by PySCF, in C-PCM water with SMD's radii, with def2-SVP on H to F, def2-TZVP on heavier atoms (less the main groups' f functions), and diffuse functions on N, chalcogens and halogens. They were ranked by their free energy in ωB97M-V, the main method, less 8 kJ/mol for each bound water, which is our estimate of its gain from outer waters. The lowest was given outer waters, as were any close second and any likely form with one or two more bound waters, which may last only among outer ones. The lowest of those was then taken, by that method and the potential's vibrations, or by DFT's own where those were in doubt. It's used in every method. The model with no outer waters uses the form from which that cluster was begun, which needn't be its own lowest. Except under its clusters, a species is described below as it is with no outer waters.", "outer_waters": "The learned potential searched about 250 arrangements of the outer waters on that form, and B3LYP-D4 relaxed the whole of the likeliest cluster in which the solute keeps its protons and ligands. Its vibrations are from one-sided differences of DFT's forces, less the potential's estimate of their anharmonic error. A solute X has the chemical potential of X(H₂O)₁₂, less that of (H₂O)₁₂ at a twelfth of the liquid's concentration. One minimum so stands for the liquid's many arrangements. Bound waters may come off as it relaxes, which leaves more than 12 outer ones, and those further ones are subtracted at water's own chemical potential. The solute's conformation isn't searched again among the waters, so it may keep an inner hydrogen bond that they would really open. A free ligand, or an ion with only water's ligands, usually has the mean of two or three independent searches. Any CCSD(T) value with outer waters is ωB97M-V's, plus what CCSD(T) changes in the reaction without them, in which each proton is for this counted as H₃O⁺ less H₂O. There is none if a species has another form among the waters.", "free_energies": "All methods share the terms for nuclear motion: a rigid rotor with B3LYP-D4's unscaled harmonic vibrations, from differences of its forces, with Grimme's free-rotor entropy for modes under about 100 cm⁻¹. Small imaginary wavenumbers, which waters' nearly free turns often give, count as real. The terms include the spin's multiplicity and the symmetry number, which for a complex and its clusters is that of its donors on the nearest ideal polyhedron, halved if it's chiral and its ligand isn't. A linear complex has the whole molecule's, if that is larger. Other forms, conformers and orbital degeneracy aren't counted. Solutes are at 1 mol/L, and water is the pure liquid.", "energies": "Final energies are single points by PySCF, in the def2-TZVPD basis with density fitting, in SMD's continuum of water at 25 °C, with SMD18's radii for Br and I and at least 2 Å for each metal. Elements past Kr have def2's scalar-relativistic core potentials, and there is no other relativity, no spin–orbit coupling and no counterpoise correction. The second continuum is C-PCM, with 1.2 times the van der Waals radii (1.32 Å for H, and at least 2.4 Å for metals) and no surface tensions. The values in a vacuum are on the same structures. There most ions with two or more negative charges don't bind their last electrons, which only the basis holds in.", "water": "With outer waters, a water molecule's chemical potential is the step from (H₂O)₁₂ to (H₂O)₁₃, by the means of about 16 searches of each. Without them, it's that of one molecule in the continuum, at 55.34 mol/L.", "properties": "Charges, spins and Wiberg's bond orders are of ωB97M-V's orbitals in SMD, in intrinsic atomic orbitals that are built on the free atoms' Hartree–Fock orbitals. The frontier levels are that calculation's too, where the lowest empty one is often a diffuse state, and the dipole is about the centre of mass.", "tests": "Of 464 species that were searched again with twice the starts, 13 came out over 14 kJ/mol lower with outer waters, which is 2.5 powers of ten in a constant, and 13 as much higher. The largest fall was 25 kJ/mol. Of 925 searches of outer waters on ions that had several, 1 ended over 25 kJ/mol above their middle one, or the lower of two. Such a stray is left out, but wouldn't be noticed in a complex with a ligand, which nearly always has only one. In 189 reactions with no outer waters, ωB97M-V/def2-QZVPPD was 2.9 kJ/mol from the main method on average (4.2% of their free energies' mean size). In 189 reactions with no outer waters, ωB97M-V by Psi4 was 0.9 kJ/mol from the main method on average (1.3% of their free energies' mean size).", "runs": "The runs below include those on rival forms, whose warnings needn't apply to the forms that are used."}, "results": [{"model": "with 12 outer waters", "equation": "[Pb(H₂O)₆]²⁺ + C₆H₅O₇³⁻ ⇌ [Pb(C₆H₅O₇)(H₂O)₂]⁻ + 4 H₂O", "known_error": "Against 553 binding constants that were measured, or follow from measured constants, ωB97M-V's values with 12 outer waters were 2.5 powers of ten off on average (50% of their mean size), with a mean error of +1.8. The other methods' average misses were: PBE0-D3(BJ) 3.3, r²SCAN-D4 2.9, CCSD(T) 2.5 (on 131). Between like-charged cases that differ only in the ion or the ligand, the 2741 changes were off by 67% of their measured mean size, and 92% of the 1754 of a power of ten or more had the right sign. Within one oxidation state, the 2708 changes were off by 67% of their measured mean size, and 92% of the 1736 of a power of ten or more had the right sign. The check of ωB97M-V, whose marks were 2 powers of ten, 50% and 85%, was missed. For the 80 with a ligand that we class, like this one, as binding by three or more donors, the mean error was +6.2, with a standard deviation of 4.0. For the 16 with this case's charges, the mean error was +4.6, with a standard deviation of 1.6. For the 24 with this ion, the mean error was +0.6, with a standard deviation of 2.6. For the 14 with this ligand, the mean error was +4.2, with a standard deviation of 1.5.", "scatter": "Independent searches of one solute's outer waters scatter by about 6 kJ/mol, which here is a standard deviation of about 1.4 in the value.", "log₁₀ K of binding": {"ωB97M-V": 10.1, "PBE0-D3(BJ)": 11.5, "r²SCAN-D4": 11.8}, "agreement": "The 3 methods agree in sign, and span 1.7, or 17% of ωB97M-V's value. They share the structures and the model of the water, whose errors aren't in that spread."}, {"model": "with no outer waters", "equation": "[Pb(H₂O)₆]²⁺ + C₆H₅O₇³⁻ ⇌ [Pb(C₆H₅O₇)(H₂O)₂]⁻ + 4 H₂O", "known_error": "Against 553 binding constants that were measured, or follow from measured constants, ωB97M-V's values with no outer waters were 9.3 powers of ten off on average (185% of their mean size), with a mean error of +9.3. The other methods' average misses were: PBE0-D3(BJ) 10.0, r²SCAN-D4 10.1, LC-ωPBE-D3(BJ) 10.4, CCSD(T) 9.1 (on 188). Between like-charged cases that differ only in the ion or the ligand, the 2741 changes were off by 121% of their measured mean size, and 93% of the 1754 of a power of ten or more had the right sign. Within one oxidation state, the 2708 changes were off by 120% of their measured mean size, and 93% of the 1736 of a power of ten or more had the right sign. The check of ωB97M-V, whose marks were 2 powers of ten, 50% and 85%, was missed. For the 80 with a ligand that we class, like this one, as binding by three or more donors, the mean error was +16.8, with a standard deviation of 9.9. For the 16 with this case's charges, the mean error was +13.9, with a standard deviation of 3.7. For the 24 with this ion, the mean error was +7.2, with a standard deviation of 5.2. For the 14 with this ligand, the mean error was +14.1, with a standard deviation of 5.5.", "log₁₀ K of binding": {"ωB97M-V": 20.3, "PBE0-D3(BJ)": 21.2, "r²SCAN-D4": 20.5, "LC-ωPBE-D3(BJ)": 22.1}, "agreement": "The 4 methods agree in sign, and span 1.8, or 9% of ωB97M-V's value. They share the structures and the model of the water, whose errors aren't in that spread.", "in_another_continuum": {"ωB97M-V in C-PCM": 31.6}}], "free_energy's_parts_kJ_per_mol": {"ωB97M-V energy in a vacuum": -2154.4, "ωB97M-V SMD solvation": 2085.1, "B3LYP-D4 nuclear motion, with spin and symmetry": -46.4, "total with no outer waters": -115.8, "ωB97M-V change to the model with outer waters": 58.3, "total with 12 outer waters": -57.5}, "species": [{"species": "[Pb(H₂O)₆]²⁺", "spin": "singlet", "coordination_number": 6, "shape": "distorted pentagonal pyramidal", "bonds_to_the_centre": [{"donor": "H₂O", "B3LYP-D4_lengths_Å": [2.496, 2.624, 2.641, 2.651, 2.682, 2.748], "ωB97M-V_bond_orders": [0.26, 0.2, 0.2, 0.19, 0.18, 0.15]}], "ωB97M-V_charges_e": {"Pb": 1.35, "H₂O, on average": 0.11}, "most_positive_proton": {"on": "O", "ωB97M-V_charge_e": 0.43, "B3LYP-D4_bond_length_Å": 0.972}, "ωB97M-V_levels_eV": {"highest filled": -10.929, "lowest empty": 0.47}, "ωB97M-V_dipole_D": 7.43, "ωB97M-V_SMD_solvation_energy_kJ_per_mol": -942.1, "B3LYP-D4_zero_point_energy_kJ_per_mol": 370.8, "symmetry_number": 5, "searched": {"relaxations by the learned potential": 264, "constitutions ranked by DFT": 13, "forms that DFT began to relax": 8}, "other_forms": [{"form": "[Pb(H₂O)₅]²⁺", "spin": "singlet", "shape": "square pyramidal", "donors": {"H₂O": 5}, "free_energy_above_it_with_no_outer_waters_kJ_per_mol": {"ωB97M-V": -4.6, "PBE0-D3(BJ)": -6.3, "r²SCAN-D4": -2.1, "LC-ωPBE-D3(BJ)": -7.9}}, {"form": "[Pb(H₂O)₄]²⁺", "spin": "singlet", "shape": "seesaw", "donors": {"H₂O": 4}, "free_energy_above_it_with_no_outer_waters_kJ_per_mol": {"ωB97M-V": -4.3, "PBE0-D3(BJ)": -5.6, "r²SCAN-D4": 0.9, "LC-ωPBE-D3(BJ)": -10.1}}, {"form": "[Pb(H₂O)₃]²⁺", "spin": "singlet", "shape": "trigonal pyramidal", "donors": {"H₂O": 3}, "free_energy_above_it_with_no_outer_waters_kJ_per_mol": {"ωB97M-V": -1.7, "PBE0-D3(BJ)": -2.8, "r²SCAN-D4": 7.3, "LC-ωPBE-D3(BJ)": -9.8}}], "forms_compared_with_outer_waters": {"about": "Each is from its own search, and as DFT left it. Their free energies are by ωB97M-V and the learned potential's vibrations, and are unsure by about 10 kJ/mol. ", "forms": [{"form": "[Pb(H₂O)₆]²⁺", "spin": "singlet", "shape": "pentagonal pyramidal", "donors": {"H₂O": 6}, "free_energy_kJ_per_mol": 0}, {"form": "[Pb(H₂O)₅]²⁺", "spin": "singlet", "shape": "square pyramidal", "donors": {"H₂O": 5}, "free_energy_kJ_per_mol": 2}, {"form": "[Pb(H₂O)₇]²⁺", "spin": "singlet", "shape": "pentagonal bipyramidal", "donors": {"H₂O": 7}, "free_energy_kJ_per_mol": 9}]}, "its_clusters_with_outer_waters": [{"hydrogen_bonds_given_to_the_outer_waters": 11, "hydrogen_bonds_taken_from_them": 6, "ωB97M-V_charge_on_them_e": 0.38, "B3LYP-D4_bonds_to_the_centre_Å": {"H₂O": [2.484, 2.65, 2.679, 2.708, 2.711, 2.745]}, "ωB97M-V_chemical_potential_less_that_with_no_outer_waters_kJ_per_mol": 3.3}, {"its_form_in_this_cluster": {"form": "[Pb(H₂O)₅]²⁺", "spin": "singlet", "shape": "square pyramidal", "donors": {"H₂O": 5}}, "hydrogen_bonds_given_to_the_outer_waters": 10, "hydrogen_bonds_taken_from_them": 4, "ωB97M-V_charge_on_them_e": 0.47, "B3LYP-D4_bonds_to_the_centre_Å": {"H₂O": [2.477, 2.546, 2.612, 2.627, 2.678]}, "ωB97M-V_chemical_potential_less_that_with_no_outer_waters_kJ_per_mol": 5.2}]}, {"species": "C₆H₅O₇³⁻", "spin": "singlet", "the_ligands'_movable_protons_are_on": {"alcohol O": 1}, "most_positive_proton": {"on": "O", "ωB97M-V_charge_e": 0.385, "B3LYP-D4_bond_length_Å": 0.98}, "ωB97M-V_most_negative_donor's_charge_e": -0.79, "ωB97M-V_levels_eV": {"highest filled": -9.117, "lowest empty": 1.081}, "ωB97M-V_dipole_D": 4.81, "ωB97M-V_SMD_solvation_energy_kJ_per_mol": -1658.4, "B3LYP-D4_zero_point_energy_kJ_per_mol": 300.8, "symmetry_number": 1, "searched": {"relaxations by the learned potential": 264, "constitutions ranked by DFT": 3, "forms that DFT began to relax": 4}, "its_clusters_with_outer_waters": [{"hydrogen_bonds_given_to_the_outer_waters": 0, "hydrogen_bonds_taken_from_them": 10, "ωB97M-V_charge_on_them_e": -0.82, "ωB97M-V_chemical_potential_less_that_with_no_outer_waters_kJ_per_mol": -39.9}, {"hydrogen_bonds_given_to_the_outer_waters": 0, "hydrogen_bonds_taken_from_them": 12, "ωB97M-V_charge_on_them_e": -0.9, "ωB97M-V_chemical_potential_less_that_with_no_outer_waters_kJ_per_mol": -43.4}, {"hydrogen_bonds_given_to_the_outer_waters": 0, "hydrogen_bonds_taken_from_them": 12, "ωB97M-V_charge_on_them_e": -0.86, "ωB97M-V_chemical_potential_less_that_with_no_outer_waters_kJ_per_mol": -43.7}]}, {"species": "[Pb(C₆H₅O₇)(H₂O)₂]⁻", "spin": "singlet", "coordination_number": 5, "shape": "irregular, and nearest to square pyramidal", "bonds_to_the_centre": [{"donor": "carboxyl O (like atom 2) of C₆H₅O₇", "B3LYP-D4_lengths_Å": [2.364], "ωB97M-V_bond_orders": [0.34]}, {"donor": "carboxyl O (like atom 4) of C₆H₅O₇", "B3LYP-D4_lengths_Å": [2.458], "ωB97M-V_bond_orders": [0.29]}, {"donor": "alcohol OH of C₆H₅O₇", "B3LYP-D4_lengths_Å": [2.47], "ωB97M-V_bond_orders": [0.24]}, {"donor": "H₂O", "B3LYP-D4_lengths_Å": [2.686, 2.77], "ωB97M-V_bond_orders": [0.18, 0.16]}], "ωB97M-V_charges_e": {"Pb": 1.29, "C₆H₅O₇": -2.42, "H₂O, on average": 0.07}, "the_ligands'_movable_protons_are_on": {"alcohol O, bound to the centre": 1}, "most_positive_proton": {"on": "O", "ωB97M-V_charge_e": 0.421, "B3LYP-D4_bond_length_Å": 0.971}, "ωB97M-V_levels_eV": {"highest filled": -9.603, "lowest empty": 0.789}, "ωB97M-V_dipole_D": 22.29, "ωB97M-V_SMD_solvation_energy_kJ_per_mol": -392.3, "B3LYP-D4_zero_point_energy_kJ_per_mol": 430.6, "symmetry_number": 0.5, "searched": {"relaxations by the learned potential": 308, "constitutions ranked by DFT": 32, "forms that DFT began to relax": 9}, "other_forms": [{"form": "[Pb(C₆H₅O₇)(H₂O)]⁻", "spin": "singlet", "shape": "seesaw", "donors": {"alcohol OH of C₆H₅O₇": 1, "carboxyl O (like atom 4) of C₆H₅O₇": 1, "carboxyl O (like atom 2) of C₆H₅O₇": 1, "H₂O": 1}, "the_ligands'_movable_protons_are_on": {"alcohol O, bound to the centre": 1}, "free_energy_above_it_with_no_outer_waters_kJ_per_mol": {"ωB97M-V": -3.1, "PBE0-D3(BJ)": -4.9, "r²SCAN-D4": -1.3, "LC-ωPBE-D3(BJ)": -6.6}}, {"form": "[Pb(C₆H₅O₇)]⁻", "spin": "singlet", "shape": "trigonal pyramidal", "donors": {"alcohol OH of C₆H₅O₇": 1, "carboxyl O (like atom 4) of C₆H₅O₇": 1, "carboxyl O (like atom 2) of C₆H₅O₇": 1}, "the_ligands'_movable_protons_are_on": {"alcohol O, bound to the centre": 1}, "free_energy_above_it_with_no_outer_waters_kJ_per_mol": {"ωB97M-V": -5.7, "PBE0-D3(BJ)": -9.7, "r²SCAN-D4": -1.8, "LC-ωPBE-D3(BJ)": -14.1}}], "B3LYP-D4_harmonic_wavenumbers_cm⁻¹": "32 39 48 56 64 68 85 98 99 114 134 145 154 168 188 210 243 258 265 309 320 323 367 368 389 411 430 528 555 575 615 625 677 712 749 830 842 894 909 948 951 990 1072 1090 1166 1194 1274 1303 1317 1375 1386 1400 1416 1418 1474 1568 1570 1585 1612 1620 3016 3056 3061 3120 3156 3555 3751 3813 3830", "B3LYP-D4_atoms_Å": "Pb 0.000 0.000 0.000; O 2.438 -0.359 -0.162; C 2.949 0.081 -1.429; C 2.875 -1.100 -2.400; C 1.500 -1.730 -2.657; O 1.456 -2.641 -3.513; O 0.471 -1.328 -2.014; C 4.407 0.535 -1.218; C 4.563 1.615 -0.137; O 5.408 2.520 -0.297; O 3.821 1.497 0.902; C 2.122 1.281 -1.993; O 1.033 1.597 -1.404; O 2.566 1.868 -2.994; H 3.528 -1.902 -2.017; H 3.290 -0.800 -3.373; H 4.837 0.885 -2.163; H 4.990 -0.341 -0.887; O 1.100 1.970 1.608; O -1.879 0.968 -1.657; H 2.874 0.256 0.505; H 1.054 1.740 2.549; H 2.057 1.955 1.393; H -2.384 0.240 -2.055; H -1.369 1.344 -2.393", "forms_compared_with_outer_waters": {"about": "Each is from its own search, and as DFT left it. Their free energies are by ωB97M-V and the learned potential's vibrations, and are unsure by about 10 kJ/mol. ", "forms": [{"form": "[Pb(C₆H₅O₇)(H₂O)₂]⁻", "spin": "singlet", "shape": "square pyramidal", "donors": {"alcohol OH of C₆H₅O₇": 1, "carboxyl O (like atom 4) of C₆H₅O₇": 1, "carboxyl O (like atom 2) of C₆H₅O₇": 1, "H₂O": 2}, "the_ligands'_movable_protons_are_on": {"alcohol O, bound to the centre": 1}, "free_energy_kJ_per_mol": 0}, {"form": "[Pb(C₆H₅O₇)(H₂O)₃]⁻", "spin": "singlet", "shape": "octahedral", "donors": {"alcohol OH of C₆H₅O₇": 1, "carboxyl O (like atom 4) of C₆H₅O₇": 1, "carboxyl O (like atom 2) of C₆H₅O₇": 1, "H₂O": 3}, "the_ligands'_movable_protons_are_on": {"alcohol O, bound to the centre": 1}, "free_energy_kJ_per_mol": 8}]}, "its_clusters_with_outer_waters": [{"hydrogen_bonds_given_to_the_outer_waters": 4, "hydrogen_bonds_taken_from_them": 9, "ωB97M-V_charge_on_them_e": -0.32, "B3LYP-D4_bonds_to_the_centre_Å": {"carboxyl O (like atom 2) of C₆H₅O₇": [2.358], "carboxyl O (like atom 4) of C₆H₅O₇": [2.609], "alcohol OH of C₆H₅O₇": [2.632], "H₂O": [2.529, 2.587]}, "ωB97M-V_chemical_potential_less_that_with_no_outer_waters_kJ_per_mol": -16.0}], "the_first_cluster's_B3LYP-D4_atoms_Å": "Pb 0.000 0.000 0.000; O 2.609 -0.293 -0.188; C 3.105 0.290 -1.397; C 3.105 -0.776 -2.495; C 1.772 -1.414 -2.874; O 1.804 -2.242 -3.824; O 0.708 -1.107 -2.254; C 4.547 0.788 -1.153; C 4.649 1.779 0.004; O 5.402 2.782 -0.108; O 3.951 1.526 1.038; C 2.207 1.492 -1.815; O 1.139 1.703 -1.169; O 2.587 2.209 -2.770; H 3.781 -1.591 -2.191; H 3.532 -0.347 -3.414; H 4.959 1.225 -2.069; H 5.163 -0.089 -0.891; O -0.660 2.169 1.245; O -1.868 0.864 -1.469; H 2.987 0.274 0.545; H -0.205 2.200 2.122; H -0.324 2.974 0.785; H -1.992 0.153 -2.141; H -1.656 1.687 -1.984; O -1.417 3.094 -2.967; H -2.141 3.732 -2.888; H -0.589 3.621 -2.815; O 4.804 3.976 -2.591; H 5.157 3.635 -1.742; H 4.043 3.382 -2.753; O -0.410 -2.414 -5.425; H 0.381 -2.424 -4.830; H -1.101 -2.027 -4.851; O 2.317 -3.045 0.217; H 1.818 -3.343 -0.558; H 2.463 -2.088 0.057; O -1.802 -1.319 -3.178; H -2.263 -2.061 -2.759; H -0.862 -1.376 -2.853; O 0.825 2.438 3.555; H 0.410 3.011 4.218; H 1.506 3.002 3.116; O 0.593 4.474 0.250; H 0.224 5.295 0.610; H 1.380 4.268 0.820; O 0.645 -0.892 -7.431; H 0.166 -1.385 -6.716; H 0.399 0.037 -7.303; O 2.615 3.722 1.907; H 3.380 4.339 1.959; H 3.047 2.887 1.594; O 3.129 -1.472 -6.174; H 2.326 -1.220 -6.679; H 2.769 -1.764 -5.308; O 5.092 4.933 1.558; H 5.267 4.130 1.002; H 5.708 4.862 2.302; O 0.923 4.463 -2.530; H 0.870 4.525 -1.549; H 1.534 3.706 -2.686"}], "run_times": ["a search by a learned potential (OrbMol-v2, with a cheap continuum), with single points by B3LYP-D4 in C-PCM water in PySCF, 2 runs (3 to 25 atoms): 18 to 259 s each on 8 vCPUs (AMD EPYC).", "relaxation of the likeliest forms by B3LYP-D4 in C-PCM water, in PySCF, 4 runs (13 to 22 atoms): 160 to 375 s each on 8 vCPUs (AMD EPYC).", "a search by a learned potential (OrbMol-v2, with a cheap continuum), with single points and forces by B3LYP-D4 in C-PCM water in PySCF (22 atoms): 365 s on 8 vCPUs (AMD EPYC).", "relaxation of the likeliest forms by B3LYP-D4 in C-PCM water, in PySCF (3 atoms): 17 s on 4 vCPUs (AMD EPYC).", "vibrations by B3LYP-D4 in C-PCM water, in PySCF, 4 runs (3 to 13 atoms): 5 to 364 s each on 4 vCPUs (AMD EPYC, Intel Xeon).", "def2-TZVPD single points in PySCF, in four functionals in SMD water, and in ωB97M-V also in C-PCM and a vacuum, 13 runs (3 to 22 atoms): 11 to 819 s each on 4 vCPUs (AMD EPYC, Intel Xeon).", "vibrations by B3LYP-D4 in C-PCM water, in PySCF, 6 runs (16 to 25 atoms): 172 to 940 s each on 16 vCPUs (AMD EPYC, Intel Xeon).", "a search for forms with more bound waters by a learned potential (OrbMol-v2, with a cheap continuum), with single points by B3LYP-D4 in C-PCM water in PySCF, 2 runs (22 to 31 atoms): 85 to 172 s each on 8 vCPUs (AMD EPYC, Intel Xeon).", "a search of outer waters by a learned potential (OrbMol-v2, with a cheap continuum), 12 runs (52 to 67 atoms): 512 to 1,481 s each on 32 vCPUs (AMD EPYC, Intel Xeon).", "relaxation with outer waters by B3LYP-D4 in C-PCM water, in PySCF, 9 runs (52 to 58 atoms): 632 to 1,515 s each on 16 vCPUs (AMD EPYC, Intel Xeon).", "def2-TZVPD single points in PySCF, in three functionals in SMD water, 4 runs (52 to 55 atoms): 645 to 994 s each on 16 vCPUs (AMD EPYC, Intel Xeon).", "def2-TZVPD single points in PySCF, in three functionals in SMD water, 7 runs (54 to 61 atoms): 712 to 1,555 s each on 32 vCPUs (AMD EPYC).", "vibrations with outer waters by B3LYP-D4 in C-PCM water, in PySCF, 14 runs (54 to 61 atoms): 1,753 to 6,787 s each on 32 vCPUs (AMD EPYC, Intel Xeon).", "a search by a learned potential (OrbMol-v2, with a cheap continuum), with single points by B3LYP-D4 in C-PCM water in PySCF (18 atoms): 146 s on 16 vCPUs (Intel Xeon).", "a search by a learned potential (OrbMol-v2, with a cheap continuum), with single points and forces by B3LYP-D4 in C-PCM water in PySCF (37 atoms): 1,121 s on 16 vCPUs (AMD EPYC).", "relaxation of the likeliest forms by B3LYP-D4 in C-PCM water, in PySCF (37 atoms): 1,231 s on 16 vCPUs (AMD EPYC).", "def2-TZVPD single points in PySCF, in four functionals in SMD water, and in ωB97M-V also in C-PCM and a vacuum, 3 runs (22 to 28 atoms): 633 to 1,035 s each on 8 vCPUs (AMD EPYC, Intel Xeon).", "relaxation with outer waters by B3LYP-D4 in C-PCM water, in PySCF, 3 runs (58 to 67 atoms): 1,020 to 2,803 s each on 32 vCPUs (AMD EPYC).", "def2-TZVPD single points in PySCF, in three functionals in SMD water (67 atoms): 1,366 s on 60 vCPUs (AMD EPYC)."]}